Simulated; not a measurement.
{"formula": "BaAgNbS4", "space_group": "P2_1/m", "property": "Bader charges", "method": {"name": "r²SCAN+rVV10, with Bader's analysis of the density", "program": "our DFT code", "known_error": "In our tests on over 100 crystals, our DFT code's and VASP's mean charges of an element differed by 0.01 e in the median, and by about 0.3 e at most, in perchlorates, where our DFT code's match a calculation with all the electrons."}, "notes": ["Sites are numbered by element in the order of the structure's list, and are given only where an element's atoms differ by 0.05 e or more.", "A Bader charge is not an oxidation state: in a salt it's usually smaller, and in an alloy it also counts how the atoms share the space.", "Our own script averages the atoms' charges, and gives any maximum of the density on a bond between two like atoms of a non-metal or metalloid to those atoms.", "The remaining notes are on the crystal's structure and ground state.", "r²SCAN+rVV10 puts Cu's and Ag's filled d levels too high, so such a compound's gap is typically 0.6 to 1.1 eV too narrow, and can close."], "values": {"mean_charges_e": {"Ag": 0.43, "Ba": 1.53, "Nb": 1.9, "S": -0.96}, "charges_of_unlike_sites_e": {"S1": -1.07, "S2": -0.9, "S3": -0.95}, "mean_basin_volumes_Å3": {"Ag": 20.5, "Ba": 27.2, "Nb": 13.6, "S": 29.4}}, "structure": {"cell": {"a": 6.093, "b": 7.125, "c": 8.524, "beta": 104.82}, "sites": [["Ag", "2e", 0.2096, 0.25, 0.3714], ["Ba", "2e", 0.2546, 0.25, 0.9194], ["Nb", "2e", 0.6991, 0.25, 0.3147], ["S", "2e", 0.8575, 0.25, 0.0959], ["S", "2e", 0.9565, 0.25, 0.5602], ["S", "4f", 0.4621, -0.0022, 0.2716]], "relaxed_in": "r²SCAN+rVV10", "starting_structure": "a calculated one from the Alexandria database"}, "ground_state": {"method": "r²SCAN+rVV10", "program": "our DFT code", "energy_above_hull_meV_per_atom": 64, "magnetic_order": "none"}, "run_times": {"this_property": ["Our DFT code, r²SCAN+rVV10 single point with Bader charges (14 atoms, 120 k-points): 14 s on 16 vCPUs (AMD EPYC)."]}}